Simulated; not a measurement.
{"formula": "Cs4Sb2S5", "space_group": "Cm", "property": "band gap", "method": {"name": "HSE06, without phonons or spin–orbit coupling, but for the values that name the coupling", "program": "dft", "known_error": "In our tests on 150 semiconductors to which it gave 1 to 4 eV, HSE06 missed the measured gap by 0.3 eV on average, and was up to about 1 eV too narrow in ionic ones."}, "notes": ["HSE06's band edges were sought on its k-mesh, at points where the ground state's bands lie at or near their edges, and where its own levels pointed to a narrower gap. So a place that symmetry doesn't fix is usually taken from those bands, and is only rough.", "The change that spin–orbit coupling makes to the gap is from HSE06 made self-consistent with it.", "Coordinates of k are in the reciprocal axes of the conventional cell."], "values": {"band_gap_eV": 3.1, "gap_type": "indirect", "valence_top_at": "zone-boundary point k = (1, 0, −0.5)", "conduction_bottom_at": "near k = (0.67, 0, 0.33)", "least_direct_gap_eV": 3.18, "least_direct_gap_at": "zone-boundary point k = (1, 0, −0.5)", "band_gap_with_spin_orbit_eV": 3.07, "least_direct_gap_with_spin_orbit_eV": 3.16}, "structure": {"cell": {"a": 11.199, "b": 8.136, "c": 9.634, "beta": 105.75}, "sites": [["Cs", "2a", 0, 0, 0], ["Cs", "2a", 0.1065, 0, 0.5686], ["Cs", "2a", 0.3566, 0, 0.3432], ["Cs", "2a", 0.6805, 0, 0.6275], ["Sb", "2a", 0.4412, 0, 0.8678], ["Sb", "2a", 0.7182, 0, 0.2428], ["S", "2a", 0.6731, 0, 0.9754], ["S", "4b", 0.0996, 0.2714, 0.2863], ["S", "4b", 0.4228, 0.2217, 0.7001]], "relaxed_in": "r²SCAN+rVV10", "starting_structure": "a calculated one from the Alexandria database"}, "ground_state": {"method": "r²SCAN+rVV10", "program": "dft", "energy_above_hull_meV_per_atom": 23, "band_gap_eV": 2.54, "band_gap_with_spin_orbit_eV": 2.51, "magnetic_order": "none"}, "notes_on_the_results": {"notes": ["At their nearest, the two edges' k-points lie 0.25 Å⁻¹ apart."]}, "run_times": {"this_property": ["HSE06 single point with band energies, 2 runs (11 atoms): 17 s (30 k-points, bands at 5 k-points) and 17 s (12 k-points, bands at 3 k-points) on 16 vCPUs.", "HSE06+SOC single point with band energies (11 atoms, 12 k-points, bands at 3 k-points): 55 s on 16 vCPUs (AMD EPYC).", "Together these used 24 vCPU-minutes."]}}